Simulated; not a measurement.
{"formula": "Zn2SeS", "space_group": "P-4m2", "property": "point defect", "of": {"defect": "Se on Zn's site"}, "method": {"name": "HSE06 supercell at one k-point, with the atoms held where r²SCAN left them after a search in PBEsol, and corrected for its size", "program": "VASP 6.6.1, with our DFT code for the band gap and the permittivities, and pydefect 0.10.1 for the correction", "known_error": "This sort of defect wasn't checked systematically, but donors' levels deeper than 0.1 eV were 0.3 eV from measured ones on average, and anion vacancies' 0.5 eV."}, "notes": ["Only the nearest neighbours are listed, so longer bonds may be left out.", "The remaining notes are on the crystal's structure and ground state.", "The gap in r²SCAN is typically 20 to 30% too narrow, by our tests."], "caution": "Some of these results are doubtful; see the notes after them.", "values": {"host_band_gap_eV": 2.76, "stable_charges": [2, 1, 0, -2], "further_charges_may_be_stable": true, "transition_levels": [{"charges": "+2/+1", "above_valence_band_eV": 0.18, "below_conduction_band_eV": 2.57}, {"charges": "+1/0", "above_valence_band_eV": 0.54, "below_conduction_band_eV": 2.22}, {"charges": "0/-2", "above_valence_band_eV": 2.07, "below_conduction_band_eV": 0.69}]}, "structure": {"cell": {"a": 3.909, "c": 5.527}, "sites": [["Zn", "2g", 0, 0.5, 0.2629], ["Se", "1a", 0, 0, 0], ["S", "1c", 0.5, 0.5, 0.5]], "relaxed_in": "r²SCAN", "starting_structure": "a calculated one from the Materials Project"}, "ground_state": {"method": "r²SCAN", "program": "our DFT code", "energy_above_hull_meV_per_atom": 10, "magnetic_order": "none"}, "notes_on_the_results": {"notes": ["Charges from +4 to −2 were calculated, in a supercell of 48 atoms whose images lie 10.3 Å apart. There, at one mean-value k-point, away from Γ, VASP relaxed 27 defect structures with PBEsol, and then, with r²SCAN, the best at each charge that the defect held. A relaxation stops, often at its first step in the second functional, once it is predicted to gain under 4 meV more in the first or 8 meV in the second, and that gain is counted. One that runs out of steps may have up to 50 meV left. The size correction (after Kumagai and Oba) uses a static permittivity of 9.0.", "VASP then ran HSE06 on five of the defect's structures and on the perfect cell, with the atoms held. Those are the states that were stable in r²SCAN or might become so, and the hybrid hasn't tested any other charge. The valence-band top is the perfect cell's highest level, moved by r²SCAN's step from its k-point to the true top, and the gap of 2.8 eV is HSE06's by our DFT code.", "As the Fermi level rises through the gap, the defect's charge goes from +2 to +1, then 0, then −2. (+2/+1) lies 0.18 eV above the valence-band top and 2.57 eV below the conduction-band bottom. (+1/0) lies 0.54 eV above the valence-band top and 2.22 eV below the conduction-band bottom. (0/−2) lies 2.07 eV above the valence-band top and 0.69 eV below the conduction-band bottom. It takes more than one electron at once, but there the charge −1 lies 0.04 eV higher, so near that a negative U isn't shown.", "Counting from the valence-band top, the study from r²SCAN's energies, in the same gap, has (+2/+1) at 0.18 eV; (+1/0) at 0.62 eV; (0/−1) at 2.01 eV; (−1/−2) at 2.02 eV.", "At a charge of +2, it has 2 Se at 2.49 Å and 2 S at 2.54 Å, where Zn had 2 S at 2.35 Å and 2 Se at 2.44 Å. At a charge of +1, with one unpaired electron and 74% of the atoms' spin on one Se and one S, it has 2 S at 2.48 to 3.00 Å and 2 Se at 2.50 Å, where Zn had 2 S at 2.35 Å and 2 Se at 2.44 Å, and lies 0.5 Å off the site. At a charge of 0, it has 2 Se at 2.50 Å and 1 S at 2.49 Å, where Zn had 2 S at 2.35 Å and 2 Se at 2.44 Å (of which 1 S is now 3.34 Å away), and lies 0.8 Å off the site. At a charge of −2, it has 1 S at 2.29 Å, 1 Zn at 2.42 Å and 1 Se at 2.83 Å, where Zn had 2 S at 2.35 Å and 2 Se at 2.44 Å (of which 1 Se is now 3.40 Å away and 1 S is now 3.43 Å away), and lies 1.5 Å off the site, and one S atom has moved 1.1 Å away from the defect's site.", "That near the valence-band top, and at so high a charge, (+2/+1) may not lie in the gap at all, given the error of the correction for the cell's size.", "HSE06 often makes so wide a gap too narrow, by a few tenths of an eV or, in the widest, by over 2 eV, so levels may lie further from one edge or both than is given, and one just inside the true gap may be missed."]}, "run_times": {"this_property": ["Our DFT code, r²SCAN single point (4 atoms, 96 k-points): 10 s on 4 vCPUs (AMD EPYC 7R43).", "Our DFT code, HSE06 single point (4 atoms, 108 k-points): 9 s on 16 vCPUs (Intel Xeon).", "Our DFT code, r²SCAN single point with band energies (4 atoms, 216 k-points, bands at 4 k-points): 4 s on 4 vCPUs (AMD EPYC 9R45).", "Our DFT code, r²SCAN DFPT Γ-point phonons, permittivity and Born charges with their ground state (4 atoms, 245 k-points, further k-points of its own for the field's response): 20 s on 4 vCPUs (AMD EPYC 9R45).", "pydefect, finite-size charge corrections, 29 runs: 2 to 3 s each on 4 vCPUs, summing to 64 s.", "Its runs, timed or not, include those on the perfect crystal, and the semilocal search for the defect's structures."]}}